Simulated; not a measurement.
{"formula": "La8Ir3", "space_group": "R-3", "property": "electric field gradients and quadrupole couplings", "method": {"name": "r²SCAN", "program": "dft", "known_error": "These runs use's own PAW data, which differ from the ground state's."}, "notes": ["The gradients are for atoms at rest. Vzz is the tensor's principal value of largest size. A coupling is the size of eQVzz/h, for the isotope's tabulated quadrupole moment Q (Stone, IAEA, INDC(NDS)-0833, 2021). A site's number counts its element's sites in the structure's order.", "Spin–orbit coupling is left out, which can move the gradients at and beside Ir. In our tests it moved some heavy elements' by next to nothing, and Bi's in Bi₂Se₃ by over half."], "caution": "Some of these results are doubtful; see the notes after them.", "structure": {"cell": {"a": 10.136, "c": 12.306}, "sites": [["La", "6c", 0, 0, 0.1633], ["La", "18f", 0.0587, 0.2829, 0.612], ["Ir", "9d", 0.5, 0, 0.5]], "relaxed_in": "r²SCAN", "starting_structure": "a calculated one from the Alexandria database"}, "values": {"sites": {"La1": {"Vzz_1e21_V_per_m2": 12.3, "asymmetry": 0.0, "isotope": "139La", "quadrupole_coupling_size_MHz": 61.1, "highest_NQR_line_MHz": 13.1}, "La2": {"Vzz_1e21_V_per_m2": -6.61, "asymmetry": 0.74, "isotope": "139La", "quadrupole_coupling_size_MHz": 32.9, "highest_NQR_line_MHz": 6.64}, "Ir": {"Vzz_1e21_V_per_m2": -20.7, "asymmetry": 0.38, "Vzz_axis": "at 60° to its shortest bond (to La)", "isotope": "191Ir", "quadrupole_coupling_size_MHz": 409, "highest_NQR_line_MHz": 209}}}, "ground_state": {"method": "r²SCAN", "program": "dft", "energy_above_hull_meV_per_atom": 65, "magnetic_order": "none"}, "notes_on_the_results": {"notes": ["By Löwdin's projections in the DFT code, Ir's d orbitals hold 8.04 electrons, and dxy + dx²−y² − (dxz + dyz)/2 − dz² is −0.03, with z along the axis of Vzz. These counts move charge from anions to cations, so they compare only between sites with like neighbours, and to about 0.03 electron. A positive imbalance makes Vzz more positive, but uneven p orbitals, which aren't counted, often outweigh it.", "The gradient at Ir is less sure than the known error says.", "At La1 and La2, a coarser mesh of k-points may change the gradient by up to a quarter, or by 0.04 × 10²¹ V/m² where it is small."]}, "run_times": {"this_property": ["r²SCAN single point with electric field gradients (11 atoms, 648 k-points): 5.9 min on 4 vCPUs (Intel Xeon).", "r²SCAN single point with electric field gradients on a coarser k-mesh as a check (11 atoms, 250 k-points): 94 s on 4 vCPUs (Intel Xeon).", "r²SCAN single point (11 atoms, 250 k-points): 21 s on 16 vCPUs (Intel Xeon).", "Together these used 35 vCPU-minutes."]}}